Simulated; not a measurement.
{"formula": "DyNiAl2", "space_group": "Cmcm", "property": "electric field gradients and quadrupole couplings", "method": {"name": "r²SCAN", "program": "our DFT code", "known_error": "In our tests on 74 crystals, 83 quadrupole couplings of various elements lay typically 10% from the measured ones, and within 25% four times in five, though small ones can be far off."}, "notes": ["The gradients are for atoms at rest. Vzz is the tensor's principal value of largest size. A coupling is the size of eQVzz/h, for the isotope's tabulated quadrupole moment Q (Stone, IAEA, INDC(NDS)-0833, 2021).", "The gradient at Ni is less sure than the known error says. In our repeats of gradients over 0.3 × 10²¹ V/m² that passed our other checks, our DFT code's and VASP's sizes differed by over a quarter at 17 of 48 sites of Ni and 12 of 44 of Ir, against 4% of all others.", "In our tests on five metals of lanthanides with 4f in the core, each relaxed in both codes, our DFT code's and VASP's gradients at atoms other than the lanthanide and Pt differed by up to a quarter, and small ones and their asymmetries by more.", "Any hyperfine field from the 4f moments of Dy is left out.", "The remaining notes are on the crystal's structure and ground state.", "Dy is calculated as trivalent, with its 4f electrons held in the core, so their moment and levels are left out. Its PAW file is pslibrary's, regenerated with an added f projector that was set by agreement with VASP."], "caution": "Some of these results are doubtful; see the notes after them.", "values": {"sites": {"Dy": {"Vzz_1e21_V_per_m2": null}, "Ni": {"Vzz_1e21_V_per_m2": 2.96, "asymmetry": 0.17, "isotope": "61Ni", "quadrupole_coupling_size_MHz": 11.6, "highest_NQR_line_MHz": 5.82}, "Al": {"Vzz_1e21_V_per_m2": 2.19, "asymmetry": 0.16, "Vzz_axis": "along b", "isotope": "27Al", "quadrupole_coupling_size_MHz": 7.77, "highest_NQR_line_MHz": 2.32}}}, "structure": {"cell": {"a": 4.029, "b": 10.226, "c": 6.825}, "sites": [["Dy", "4c", 0, 0.0597, 0.25], ["Ni", "4c", 0, 0.7845, 0.25], ["Al", "8f", 0, 0.3395, 0.055]], "relaxed_in": "r²SCAN", "starting_structure": "a calculated one from the Materials Project"}, "ground_state": {"method": "r²SCAN", "program": "our DFT code", "energy_above_hull_meV_per_atom": 0, "magnetic_order_without_4f_moments": "none"}, "notes_on_the_results": {"notes": ["In 10²¹ V/m², Vzz comes out as −16.0 (asymmetry 0.78) at Dy. That isn't given as a value, since the 4f electrons are frozen as a round shell, which leaves out their own gradient.", "By Löwdin's projections, Al's p orbital along the axis of Vzz holds 0.75 electrons, and the two across it 0.84 each on average. These counts move charge from anions to cations, so they compare only between sites with like neighbours, and to about 0.03 electron. In our tests an imbalance of under 0.2 electron followed the gradient poorly.", "At Ni, a coarser mesh of k-points may change the gradient by up to a quarter, or by 0.04 × 10²¹ V/m² where it is small."]}, "run_times": {"this_property": ["Our DFT code, r²SCAN single point with electric field gradients, 2 runs (8 atoms): 8 s (1,344 k-points) and 18 s (2,880 k-points) on 16 vCPUs (AMD EPYC).", "Our DFT code, r²SCAN single point (8 atoms, 600 k-points): 17 s on 4 vCPUs (AMD EPYC).", "Together these used 8.1 vCPU-minutes."]}}